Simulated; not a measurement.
{"formula": "Na3N", "space_group": "Pnma", "property": "relaxed structure and formation energy", "method": {"name": "r²SCAN", "program": "dft", "known_error": "On compounds other than oxides and halides in our tests, it missed measured formation enthalpies by 0.06 eV per atom and volumes by 1.6% on average. Its competing phases and elements may have used any of our builds. Put on one zero, their energies agreed within 0.13 meV per atom in nine of ten, but about one magnetic run in fifty ended in another state."}, "notes": ["The hull is built from a list of measured and predicted phases of these elements, in the same method. Most of those were relaxed by a learned potential and then loosely by DFT, which in a few left the potential's cell as it was.", "A label such as Na1 counts that element's sites, in the structure's order.", "The formation energy is relative to bcc Na and N₂ molecules.", "A real form can lie above another if it is made at high pressure or temperature. DFT can also misrank two forms, as r²SCAN puts rutile above anatase, and hcp Co above bcc."], "caution": "Some of these results are doubtful; see the notes after them.", "values": {"formation_energy_eV_per_atom": 0.223, "energy_above_hull_meV_per_atom": 276, "cohesive_energy_eV_per_atom": 1.78, "band_gap_eV": 0.0, "states_at_fermi_level_per_eV_per_atom": 0.04, "unenhanced_sommerfeld_coefficient_mJ_per_K2_per_mol_of_atoms": 0.08, "density_g_per_cm3": 1.94, "volume_Å3_per_atom": 17.78, "magnetic_order": "none", "dimensions_of_bonding": 3, "is_polar": false, "nearest_neighbours_Å": {"Na–N": 2.34}, "neighbours": {"Na1": "2 N at 2.34 and 2.42 Å (149° apart)", "Na2": "3 N (1 at 2.49, 1 at 2.57 and 1 at 2.71 Å) and 1 Na at 2.71 Å [NaN₃, flat, with angles of 110, 111 and 139°]", "N": "8 Na at 2.34 to 2.71 Å"}, "lowest_mixture_of_other_formulas": [{"formula": "Na", "share_of_atoms": 0.625}, {"formula": "NaN2", "space_group": "P4/mmm", "share_of_atoms": 0.375, "formation_energy_eV_per_atom": -0.142, "structure_is_from": "OQMD"}], "energy_above_that_mixture_meV_per_atom": 276}, "measured": ["Measured on Na3N (Pm-3m): volume 26.37 Å³/atom (293 K, diffraction)."], "structure": {"cell": {"a": 6.759, "b": 7.679, "c": 5.481}, "sites": [["Na", "4c", 0.0505, 0.25, 0.1589], ["Na", "8d", 0.149, 0.0732, 0.6664], ["N", "4c", 0.3605, 0.25, 0.9668]], "relaxed_in": "r²SCAN", "before_relaxation": {"source": "a calculated one from the Materials Project", "space_group": "Pnma", "cell": {"a": 7.19, "b": 7.705, "c": 5.065}, "sites": [["Na", "4c", 0.03, 0.25, 0.0871], ["Na", "8d", 0.1589, 0.0662, 0.6175], ["N", "4c", 0.3638, 0.25, 0.9411]]}}, "notes_on_the_results": {"notes": ["DFT reaches this structure both by itself and after a learned potential has taken the relaxation's first steps. No distortion of lower symmetry was looked for, except any that an order of spins or orbitals brings, so the crystal may be unstable against one.", "The states at the Fermi level are averaged over about 0.1 eV. Its bands overlap so little that this average may be what gives it most of them, so they and the Sommerfeld coefficient are only rough.", "The crystal's relaxation moved far from the starting structure.", "Through its 2 N, Na1 shares corners with 14 Na (Na–N–Na 71 to 147°). Through its 3 N, Na2 shares edges with 2 Na, and corners with 17 Na (Na–N–Na 71 to 147°).", "Another structure of this formula, a measured one (COD 4308277) in space group Pm-3m, lies 28 meV per atom below the crystal. That structure has a formation energy of 0.195 eV per atom and 26.0 Å³ per atom, and is listed with 4 atoms in its primitive cell. On its own mesh of k-points, that structure's gap is zero in r²SCAN.", "The relaxed crystal is itself among the listed phases, one from the Materials Project, and the Materials Project or the COD lists a sample in its space group.", "No moments survive from a start with parallel spins.", "It has no gap, as the valence and conduction bands overlap, by at least 0.03 eV.", "Its bands, in r²SCAN, touch or overlap only slightly, and that functional can close a real gap."]}, "run_times": {"relaxation_and_ground_state": ["r²SCAN single point, 3 runs (16 atoms): from 8 s (120 k-points, light settings) to 13 s (54 k-points, spin-polarised) on 4 vCPUs (Intel Xeon), summing to 31 s.", "r²SCAN single point, 2 runs (16 atoms): 5 s (336 k-points) and 9 s (120 k-points, spin-polarised, light settings) on 16 vCPUs.", "r²SCAN relaxation, 3 runs (16 atoms): from 6 s (54 k-points, 7 steps) to 9 s (144 k-points, 6 steps) on 16 vCPUs (Intel Xeon), summing to 21 s.", "r²SCAN single point with band energies, 3 runs (16 atoms, 160 k-points): from 6 s (bands at 19 k-points) to 10 s (bands at 170 k-points) on 16 vCPUs, summing to 24 s.", "Together these used 18 vCPU-minutes."]}}